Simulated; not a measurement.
{"formula": "Ag3NbBr2Cl6", "space_group": "C2/m", "property": "refractive index and optical absorption", "method": {"name": "r²SCAN+rVV10 by independent particles, moved to HSE06's gap, without excitons, local fields, phonons or spin–orbit coupling", "program": "dft", "known_error": "In our tests on 54 crystals with direct gaps over 1.2 eV, it missed the refractive index measured below the gap by 3% on average, while Abbe numbers were about a quarter too high, and absorption near the edge was often only half the measured."}, "notes": ["The onsets share the error of HSE06's gap. In our tests on nine compounds of Cu with an early transition metal, HSE06 was usually too wide, by 0.3 eV on average, and in two such oxides of Ag it was within 0.25.", "Coordinates of k are in the reciprocal axes of the conventional cell.", "The remaining notes are on the crystal's structure and ground state.", "r²SCAN+rVV10 puts Cu's and Ag's filled d levels too high, so such a compound's gap is typically 1 to 2 eV too narrow, and can close."], "structure": {"cell": {"a": 14.436, "b": 7.297, "c": 5.741, "beta": 94.52}, "sites": [["Ag", "2a", 0, 0, 0], ["Ag", "4f", 0.25, 0.25, 0.5], ["Nb", "2d", 0, 0.5, 0.5], ["Br", "4i", 0.1797, 0, 0.2152], ["Cl", "4i", 0.3759, 0, 0.7452], ["Cl", "8j", 0.0771, 0.2679, 0.7329]], "relaxed_in": "r²SCAN+rVV10", "starting_structure": "a calculated one from the Alexandria database"}, "values": {"refractive_index_at_long_wavelengths": 2.46, "electronic_permittivity": 6.05, "refractive_index_at_589_nm": 2.28, "refractive_index_at_589_nm_by_polarisation": {"perpendicular to the bc plane": 2.44, "along b": 2.39, "along c": 2.6}, "birefringence_at_long_wavelengths": 0.413, "birefringence_at_589_nm": 0.22, "abbe_number": null, "onset_of_direct_absorption_at_1_per_μm_eV": 1.63, "onset_above_band_gap_eV": 0.06, "onset_of_direct_absorption_at_10_per_μm_eV": 1.77, "direct_absorption_at_589_nm_per_μm": 37, "efficiency_of_an_ideal_solar_cell_0.5_μm_thick_by_direct_absorption_percent": 29.1}, "ground_state": {"method": "r²SCAN+rVV10", "program": "dft", "energy_above_hull_meV_per_atom": 30, "magnetic_order": "none"}, "notes_on_the_results": {"notes": ["Every transition is moved up by 0.63 eV, which makes the least direct gap 1.57 eV, as in HSE06. That is also its band gap.", "The transition across r²SCAN+rVV10's least direct gap, at the zone-boundary point k = (1, 0, −0.5), is weak: its Kane energy 2|p|²/m is 0.05 eV, as a mean over polarisations. No transition at that point up to 3.0 eV higher has a mean Kane energy of 1 eV.", "The polarisations' onsets lie close together: their spread, from where one reaches 1 per μm to where all do, is 0.06 eV.", "Up to 9 eV, the mean ε₂, smoothed by 0.1 eV, has 5 peaks, of which the lowest in energy and the most prominent are 9.0 at 2.0 eV, 2.7 at 4.5 eV, 4.6 at 7.6 eV and 4.7 at 8.6 eV.", "Light of 589 nm lies above the direct gap, so the index there is the real part of a complex one, which we haven't tested and which can change fast with the wavelength. The mean index doesn't rise from 656 nm to 486, where it is 3.49 and 1.87, so it has no Abbe number.", "Sunlight (AM1.5G) offers 26.6 mA/cm² above the band gap of 1.57 eV, of which a film 500 nm thick on a mirror, with no reflection at its front, absorbs 24.9. With only the radiative loss of a perfect absorber with that gap, a film's efficiency would be 29.1%."]}, "run_times": {"this_property": ["HSE06 single point with band energies (12 atoms, 48 k-points, bands at 4 k-points): 32 s on 16 vCPUs (Intel Xeon).", "r²SCAN+rVV10 single point with independent-particle optics (12 atoms, 120 k-points, 60-point k-mesh for the optics, 124 bands, k·p interpolation between the k-points): 26 s on 16 vCPUs (Intel Xeon).", "r²SCAN+rVV10 single point with independent-particle optics (12 atoms, 120 k-points, 1 k-point for the optics, 24 empty bands): 16 s on 16 vCPUs (Intel Xeon).", "Together these used 20 vCPU-minutes."]}}